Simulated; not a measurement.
{"formula": "AgBi(CO3)2", "space_group": "C2/c", "property": "electric field gradients and quadrupole couplings", "method": {"name": "r²SCAN", "program": "dft", "known_error": "In our tests on 74 crystals, 83 quadrupole couplings of various elements lay typically 10% from the measured ones, and within 25% four times in five, though small ones can be far off."}, "notes": ["The gradients are for atoms at rest. Vzz is the tensor's principal value of largest size. A coupling is the size of eQVzz/h, for the isotope's tabulated quadrupole moment Q (Stone, IAEA, INDC(NDS)-0833, 2021, and for Bi arXiv:2503.19488). A site's number counts its element's sites in the structure's order. The gradients are calculated with harder PAW data than usual, which can change the gradients at elements other than Bi by about a tenth.", "Spin–orbit coupling is left out, which can move the gradients at and beside Bi. In our tests it moved some heavy elements' by next to nothing, and Bi's in Bi₂Se₃ by over half.", "The remaining notes are on the crystal's structure and ground state.", "r²SCAN puts Cu's and Ag's filled d levels too high, so such a compound's gap is typically 0.8 to 1.5 eV too narrow, and can close.", "With spin–orbit coupling a gap in r²SCAN is usually too narrow, so it needn't be nearer the real one than the gap without."], "caution": "Some of these results are doubtful; see the notes after them.", "values": {"sites": {"Ag": {"Vzz_1e21_V_per_m2": -15.7, "asymmetry": 0.38}, "Bi": {"Vzz_1e21_V_per_m2": 2.77, "asymmetry": 0.46, "Vzz_axis": "along a", "isotope": "209Bi", "quadrupole_coupling_size_MHz": 28.3, "highest_NQR_line_MHz": 4.63}, "C": {"Vzz_1e21_V_per_m2": 3.78, "asymmetry": 0.32}, "O1": {"Vzz_1e21_V_per_m2": 11.1, "asymmetry": 0.33, "isotope": "17O", "quadrupole_coupling_size_MHz": 6.87, "highest_NQR_line_MHz": 2.02}, "O2": {"Vzz_1e21_V_per_m2": -13.3, "asymmetry": 0.81, "isotope": "17O", "quadrupole_coupling_size_MHz": 8.24, "highest_NQR_line_MHz": 2.25}, "O3": {"Vzz_1e21_V_per_m2": 10.7, "asymmetry": 0.37, "isotope": "17O", "quadrupole_coupling_size_MHz": 6.6, "highest_NQR_line_MHz": 1.93}}}, "structure": {"cell": {"a": 10.017, "b": 8.238, "c": 7.559, "beta": 122.5}, "sites": [["Ag", "4e", 0, 0.0605, 0.25], ["Bi", "4e", 0, 0.5843, 0.25], ["C", "8f", 0.2393, 0.3708, 0.289], ["O", "8f", 0.0929, 0.3746, 0.1272], ["O", "8f", 0.1514, 0.1951, 0.7188], ["O", "8f", 0.239, 0.0546, 0.5467]], "relaxed_in": "r²SCAN", "starting_structure": "a calculated one from the Alexandria database"}, "ground_state": {"method": "r²SCAN", "program": "dft", "energy_above_hull_meV_per_atom": 34, "magnetic_order": "none"}, "notes_on_the_results": {"notes": ["By Löwdin's projections, Bi's p orbital along the axis of Vzz holds 0.44 electrons, and the two across it 0.47 each on average. These counts move charge from anions to cations, so they compare only between sites with like neighbours, and to about 0.03 electron. In our tests an imbalance of under 0.2 electron followed the gradient poorly.", "Where the asymmetry is near 1, Vzz's sign and axis say little."]}, "run_times": {"this_property": ["r²SCAN single point with electric field gradients (20 atoms, 150 k-points, 800 eV cutoff): 19 s on 16 vCPUs (AMD EPYC).", "r²SCAN single point (20 atoms, 150 k-points): 11 s on 16 vCPUs (AMD EPYC).", "Together these used 8.0 vCPU-minutes."]}}